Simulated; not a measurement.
{"formula": "TbWC2", "space_group": "Pnma", "property": "surface energy and work function", "of": {"face": "(1 0 1)", "termination": "Tb, with C at 0.19 Å and Tb at 0.88 Å beneath it as cut"}, "method": {"name": "r²SCAN on a slab", "program": "our DFT code", "known_error": "In our r²SCAN tests, work functions were 0.2 eV too low on average and up to 0.7 (37 faces of 16 crystals), and five elements' mean surface energies within 21% of measurement; compounds' are untested."}, "notes": ["The surface stress is rough: in our test on one face of a metal, it went from 0.8 to 1.9 N/m with the mesh and the thickness.", "The cut breaks 24.1 Tb–C (2.47 to 2.63 Å), 24.1 Tb–W (3.24 to 3.39 Å), 14.5 Tb–Tb (3.55 to 3.76 Å) and 4.8 W–C (2.03 Å) bonds per nm², for the two new faces together.", "The slab is bare and stoichiometric. A learned potential (PET-OMat) chose its cut and starting positions, from which r²SCAN relaxed it. A reconstruction may have been missed, and no other thickness was tried.", "The values leave out spin–orbit coupling.", "The remaining notes are on the crystal's structure and ground state.", "Tb is calculated as trivalent, with its 4f electrons held in the core, so their moment and levels are left out. Its PAW file is pslibrary's, regenerated with an added f projector that was set by agreement with VASP.", "The ground state's values with spin–orbit coupling are our DFT code's without it, plus the changes that VASP finds in r²SCAN, since our DFT code can't add it with our PAW files that hold 4f electrons in the core."], "caution": "Some of these results are doubtful; see the notes after them.", "structure": {"cell": {"a": 5.732, "b": 3.391, "c": 10.786}, "sites": [["Tb", "4c", 0.0865, 0.25, 0.1371], ["W", "4c", 0.4036, 0.25, 0.8888], ["C", "4c", 0.1596, 0.25, 0.7527], ["C", "4c", 0.2188, 0.25, 0.4819]], "relaxed_in": "r²SCAN", "starting_structure": "a calculated one from the Materials Project", "slab": {"atoms": 48, "thickness_A": 15.2, "surface_cell": {"a": 3.39, "b": 12.21, "gamma": 90.0}}}, "values": {"surface_energy_J_per_m2": 1.89, "work_function_eV": 2.6, "tensile_surface_stress_averaged_over_directions_N_per_m": -3.2, "outer_atoms_move_out_from_slab_middle_A": {"Tb": -0.22}}, "ground_state": {"method": "r²SCAN", "program": "our DFT code", "energy_above_hull_meV_per_atom": 5, "magnetic_order_without_4f_moments": "none"}, "notes_on_the_results": {"notes": ["Relaxing forms new C–C bonds of 1.45 Å.", "It moves C atoms by up to 1.2 Å, so the values are of a face that has rearranged, and may no longer end as it was cut."]}, "run_times": {"this_property": ["The learned potential PET-OMat, first guess at the structure, which DFT may not use (16 atoms): 14 s on 4 vCPUs (AMD EPYC).", "The learned potential PET-OMat, screening and relaxations of candidate slabs, 3 runs (at most 112 atoms): from 28 s (1 face) to 4.3 min (14 faces) on 16 vCPUs, summing to 6.1 min.", "Our DFT code, r²SCAN relaxation in a fixed cell, 3 runs (cell with vacuum): from 8 s (16 atoms, 77 k-points, 7 steps) to 41 s (48 atoms, 33 k-points, 7 steps) on 16 vCPUs, summing to 83 s.", "Our DFT code, r²SCAN single point, 6 runs: from 10 s (16 atoms, 1,120 k-points) to 1.8 min (32 atoms, 96 k-points, cell with vacuum) on 16 vCPUs, summing to 4.0 min.", "Together these used 3.1 vCPU-hours.", "These runs were for 3 cuts of its faces together."]}}